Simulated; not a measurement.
{"formula": "BiI3", "space_group": "R-3", "property": "point defect", "of": {"defect": "interstitial Bi"}, "method": {"name": "HSE06 supercell at one k-point, with the atoms held where r²SCAN+rVV10 left them after a search in PBEsol, and corrected for its size", "program": "VASP 6.6.1, with our DFT code for the band gap and the permittivities, and pydefect 0.10.1 for the correction"}, "notes": ["Charges from +3 to −1 were calculated, in a supercell of 48 atoms whose images lie 13.5 Å apart. There, at one mean-value k-point, away from Γ, VASP relaxed 25 defect structures with PBEsol, and then, with r²SCAN+rVV10, the best at each charge that the defect held. A relaxation stops, often at its first step in the second functional, once it is predicted to gain under 4 meV more in the first or 8 meV in the second, and that gain is counted. One that runs out of steps may have up to 50 meV left. The size correction (after Kumagai and Oba) uses a static permittivity of 6.1 to 16.1 by axis.", "Only the nearest neighbours are listed, so longer bonds may be left out.", "In such a compound of Bi, HSE06's gap may be too wide as well as too narrow, and the levels' depths err with it.", "The remaining notes are on the crystal's structure and ground state.", "Without spin–orbit coupling, the gap in r²SCAN+rVV10 of a compound of Pb, Bi or Po can be far wider than the real one, as it is in PbTe and Bi₂Te₃.", "With spin–orbit coupling a gap in r²SCAN+rVV10 is usually too narrow, so it needn't be nearer the real one than the gap without."], "caution": "Some of these results are doubtful; see the notes after them.", "structure": {"cell": {"a": 7.55, "c": 20.871}, "sites": [["Bi", "6c", 0, 0, 0.1666], ["I", "18f", 0.0033, 0.3353, 0.9198]], "relaxed_in": "r²SCAN+rVV10", "starting_structure": "a measured one from the Crystallography Open Database"}, "values": {"host_band_gap_eV": 3.08, "stable_charges": [3, -1], "further_charges_may_be_stable": true, "transition_levels": [{"charges": "+3/-1", "above_valence_band_eV": 1.81, "below_conduction_band_eV": 1.27}]}, "ground_state": {"method": "r²SCAN+rVV10", "program": "our DFT code", "energy_above_hull_meV_per_atom": 0, "magnetic_order": "none"}, "notes_on_the_results": {"notes": ["VASP then ran HSE06 on five of the defect's structures and on the perfect cell, with the atoms held. Those are the states that were stable in r²SCAN or might become so, and the hybrid hasn't tested any other charge. The valence-band top is the perfect cell's highest level, moved by r²SCAN's step from its k-point to the true top, and the gap of 3.1 eV is HSE06's by our DFT code. These values leave out spin–orbit coupling, which narrows the ground state's gap by 1.22 eV.", "As the Fermi level rises through the gap, the defect's charge goes from +3 to −1. (+3/−1) lies 1.81 eV above the valence-band top and 1.27 eV below the conduction-band bottom. It takes more than one electron at once (negative U), and there the charge +2 lies 0.14 eV higher, +1 lies 0.22 eV higher and 0 lies 0.39 eV higher.", "Counting from the valence-band top, the study from r²SCAN+rVV10's energies, in the same gap, has (+3/−1) at 1.80 eV.", "At a charge of +3, it has 6 I at 3.14 Å. At a charge of −1, it has 1 I at 2.77 Å and 2 Bi at 3.05 Å, and one I atom has moved 1.8 Å away from it.", "At a charge of −1 at least one starting structure didn't settle, or rearranged the whole cell, and is left out. The search stops at a charge of +3, though the defect has more electrons to lose. So a level may be missing where the Fermi level is low."], "on_the_method": {"known_error": "This sort of defect wasn't checked systematically, but donors' levels deeper than 0.1 eV were 0.3 eV from measured ones on average, and anion vacancies' 0.5 eV."}}, "run_times": {"this_property": ["Our DFT code, r²SCAN single point, 2 runs (8 atoms): 5 s (3×3×3 k-mesh) and 10 s (5×5×5 k-mesh) on 4 vCPUs (AMD EPYC).", "Our DFT code, r²SCAN single point with band energies, 3 runs (8 atoms, 3×3×3 k-mesh): from 9 s (bands at 25 k-points) to 12 s (bands at 52 k-points) on 4 vCPUs (AMD EPYC), summing to 32 s.", "Our DFT code, HSE06 single point with band energies (8 atoms, 3×3×3 k-mesh, bands at 4 k-points): 55 s on 16 vCPUs (AMD EPYC).", "Our DFT code, r²SCAN single point with band energies (8 atoms, 4×4×4 k-mesh, bands at 4 k-points): 13 s on 4 vCPUs (AMD EPYC).", "Our DFT code, r²SCAN DFPT Γ-point phonons, permittivity and Born charges with their ground state (8 atoms, 4×4×4 k-mesh, further k-points of its own for the field's response): 80 s on 4 vCPUs (AMD EPYC 9R45).", "pydefect, finite-size charge corrections, 31 runs: 2 to 3 s each on 4 vCPUs, summing to 68 s.", "Its runs, timed or not, include those on the perfect crystal, and the semilocal search for the defect's structures."]}}